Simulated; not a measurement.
{"formula": "Ba2BiScO6", "space_group": "Fm-3m", "property": "lattice thermal conductivity", "of": {"temperature_K": 300}, "method": {"name": "the phonons' Boltzmann equation with three-phonon, four-phonon and isotope scattering, and wave-like tunnelling between branches, on forces from r²SCAN", "program": "The DFT code, phono3py 4.13 and FourPhonon 1.3, with our own scripts for the force constants", "known_error": "In our test of r²SCAN near 300 K on 44 crystals that are bonded in three dimensions, it lay typically 13% above single crystals' measured values and 50% above polycrystals', and one in ten was off by a factor of 2. Our tests had no runs at half the displacements."}, "notes": ["The crystal is taken as perfectly ordered, and any mixing of its elements on one kind of site, as in a solid solution, would usually lower the conductivity, and greatly if their masses differ widely.", "The conductivity is a mean over directions, for the perfect lattice as it is at 0 K, whether or not that survives to this temperature.", "The force constants were fitted to the forces in 52 randomly displaced supercells, with Born charges found by perturbation theory with r²SCAN.", "The strongest bonds set the cubic forces' share, which says little of a loosely held atom.", "The carriers' medians are weighted by the heat that each mode carries, and that of the free path needn't be the product of the other two. These medians follow whichever modes still carry the heat, so more scattering can raise them.", "Branches are counted from the lowest at each wavevector.", "The phonons' mesh has 729 wavevectors, and a listed mode's share of the heat is that of all its equivalent wavevectors together. The modes nearest Γ also stand for the longer waves that the mesh misses, so their shares, and those of the lowest frequencies, depend on the mesh. The four-phonon rates are sampled at random, so the lifetime and share of a mode that is scattered mostly that way can be far off.", "Tunnelling between branches is in the conductivity, and is left out of the shares of the heat and of the medians.", "Wavevectors q are in the reciprocal axes of the conventional cell.", "The vibrations are calculated without spin–orbit coupling, which can shift them with such heavy atoms.", "The remaining notes are on the crystal's structure and ground state.", "The gap in r²SCAN is typically 20 to 30% too narrow, by our tests."], "caution": "Some of these results are doubtful; see the notes after them.", "values": {"conductivity_W_per_m_K": 4.3, "isotopically_pure_conductivity_W_per_m_K": 4.3, "conductivity_in_100_nm_grains_W_per_m_K": 3.7, "frequency_below_which_heat_is_carried_in_100_nm_grains_cm-1": {"50%": 111, "90%": 286}, "percent_of_heat_by_the_lowest_three_branches_in_100_nm_grains": 32, "lattice_thermal_diffusivity_mm2_per_s": 1.8, "isochoric_heat_capacity_MJ_per_m3_K": 2.36, "heat_carriers": {"median_free_path_nm": 5.1, "median_speed_km_per_s": 2.9, "median_lifetime_ps": 2.9, "percent_of_heat_capacity_that_carries_half_the_heat": 5.1}, "frequency_below_which_heat_is_carried_cm-1": {"50%": 92, "90%": 279}, "percent_of_heat_by_frequency_cm-1": {"0 to 50": 23, "50 to 100": 30, "100 to 150": 20, "150 to 200": 9, "200 to 250": 4, "250 to 300": 8, "300 to 350": 4, "over 350": 2}, "percent_of_heat_by_branch": {"1": 15, "2": 16, "3": 5, "4": 12, "5": 2, "6": 3, "7 to 30": 46}, "modes_that_carry_the_most_heat": [{"branch": 4, "at": "q = (1/3, 1/9, 1/9)", "equivalent_wavevectors": 24, "frequency_cm-1": 80, "speed_km_per_s": 4.3, "lifetime_ps": 11, "percent_of_heat": 6.3}, {"branch": 3, "at": "q = (1/9, 1/9, 1/9)", "equivalent_wavevectors": 8, "frequency_cm-1": 45, "speed_km_per_s": 5.7, "lifetime_ps": 7.9, "percent_of_heat": 3.7}, {"branch": 2, "at": "q = (1/9, 1/9, 1/9)", "equivalent_wavevectors": 8, "frequency_cm-1": 27, "speed_km_per_s": 3.3, "lifetime_ps": 18, "percent_of_heat": 2.9}, {"branch": 1, "at": "q = (1/9, 1/9, 1/9)", "equivalent_wavevectors": 8, "frequency_cm-1": 27, "speed_km_per_s": 3.3, "lifetime_ps": 18, "percent_of_heat": 2.9}, {"branch": 2, "at": "q = (2/9, 0, 0)", "equivalent_wavevectors": 6, "frequency_cm-1": 30, "speed_km_per_s": 3.2, "lifetime_ps": 23, "percent_of_heat": 2.5}, {"branch": 1, "at": "q = (2/9, 0, 0)", "equivalent_wavevectors": 6, "frequency_cm-1": 30, "speed_km_per_s": 3.2, "lifetime_ps": 23, "percent_of_heat": 2.5}, {"branch": 4, "at": "q = (2/9, 0, 0)", "equivalent_wavevectors": 6, "frequency_cm-1": 51, "speed_km_per_s": 5.3, "lifetime_ps": 7.5, "percent_of_heat": 2.2}, {"branch": 1, "at": "q = (1/3, 1/9, 1/9)", "equivalent_wavevectors": 24, "frequency_cm-1": 48, "speed_km_per_s": 2.8, "lifetime_ps": 8.1, "percent_of_heat": 2.0}], "heat_capacity_weighted_anharmonic_linewidth_percent_of_frequency": 2.9, "cubic_forces_at_classical_thermal_displacements_percent_of_harmonic": 15, "four_phonon_percent_of_heat_carrying_phonons_scattering": 22, "tunnelling_percent_of_conductivity": 10}, "structure": {"cell": {"a": 8.383}, "sites": [["Ba", "8c", 0.25, 0.25, 0.25], ["Bi", "4a", 0, 0, 0], ["Sc", "4b", 0.5, 0.5, 0.5], ["O", "24e", 0.2499, 0, 0]], "relaxed_in": "r²SCAN", "starting_structure": "a calculated one from the Alexandria database"}, "ground_state": {"method": "r²SCAN", "program": "dft", "energy_above_hull_meV_per_atom": 0, "magnetic_order": "none"}, "notes_on_the_results": {"notes": ["Each supercell was also run at half its displacements. The harmonic constants were fitted to the combination of both sets of forces in which the quartic ones cancel.", "The conductivity would be 37% higher without four-phonon scattering, and 5% lower in the relaxation-time approximation.", "Our own correction for the longest sound waves, which phono3py's mesh samples poorly, gives 8% of the conductivity.", "The grains' walls are taken to scatter every phonon. The conductivity in grains includes 0.45 W/(m K) of tunnelling, which was calculated again with the walls' scattering added to the modes' widths.", "Tunnelling isn't calculated again for the mean values without four-phonon scattering and with one isotope of each element, but is held at 0.45 W/(m K).", "By the fitted force constants, the lowest optical mode at Γ is 33 cm⁻¹, with 100% of its kinetic energy on O; and the lowest mode of the waves that double the cell, at L, is 82 cm⁻¹, moving the atoms mostly across the wavevector, with 76% of its kinetic energy on Ba and 20% on Bi. Under 40 cm⁻¹ the fit can be off by tens of cm⁻¹, and can hide a weak instability. A mode can be low because its atoms are heavy, so these shares needn't show which atom is held most loosely.", "A separate calculation of its harmonic spectrum, by frozen waves, found no imaginary mode at its own wavevectors."]}, "run_times": {"this_property": ["Drawing of randomly displaced supercells: 1 s on 4 vCPUs (AMD EPYC).", "r²SCAN single point, 6 runs: from 14 s (30 atoms, 2×2×2 k-mesh) to 17 s (30 atoms, 12 k-points) on 4 vCPUs (AMD EPYC), summing to 95 s.", "r²SCAN single point, 2 runs (50 atoms, 12 k-points): 10 to 12 s each on 16 vCPUs (AMD EPYC).", "r²SCAN single point, 102 runs: from 11 s (40 atoms, 9 k-points) to 6.3 min (50 atoms, 18 k-points) on 4 vCPUs (Intel Xeon), summing to 2.1 h.", "r²SCAN DFPT permittivity and Born charges with their ground state (10 atoms, 5×5×5 k-mesh, further k-points of its own for the field's response): 18 s on 4 vCPUs (AMD EPYC).", "phono3py and FourPhonon, phonon Boltzmann transport with three-phonon scattering and randomly sampled four-phonon processes, after a fit of force constants to given forces (10 atoms, 729 three-phonon q-points): 69 s on 16 vCPUs (AMD EPYC).", "Together these used 8.7 vCPU-hours."]}}